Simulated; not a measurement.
{"formula": "Th3MoN6", "space_group": "Cmc2_1", "property": "refractive index and optical absorption", "method": {"name": "r²SCAN by independent particles, moved to HSE06's gap, without excitons, local fields, phonons or spin–orbit coupling", "program": "dft", "known_error": "In our tests on 54 crystals with direct gaps over 1.2 eV, it missed the refractive index measured below the gap by 3% on average, while Abbe numbers were about a quarter too high, and absorption near the edge was often only half the measured."}, "notes": ["The onsets share the error of HSE06's gap. In our tests on 150 semiconductors to which it gave 1 to 4 eV, HSE06 missed the measured gap by 0.3 eV on average, and was up to about 1 eV too narrow in ionic ones.", "The remaining notes are on the crystal's structure and ground state.", "The gap in r²SCAN is typically 20 to 30% too narrow, by our tests."], "structure": {"cell": {"a": 9.407, "b": 11.935, "c": 5.736}, "sites": [["Th", "4a", 0, 0.1018, 0], ["Th", "8b", 0.2001, 0.3956, 0.0258], ["Mo", "4a", 0, 0.3054, 0.5679], ["N", "4a", 0, 0.2899, 0.239], ["N", "4a", 0, 0.4494, 0.6855], ["N", "8b", 0.1511, 0.2411, 0.7251], ["N", "8b", 0.1594, 0.008, 0.267]], "relaxed_in": "r²SCAN", "starting_structure": "a calculated one from the Open Quantum Materials Database"}, "values": {"refractive_index_at_long_wavelengths": 2.67, "electronic_permittivity": 7.12, "refractive_index_at_589_nm": 2.82, "refractive_index_at_589_nm_by_polarisation": {"along a": 2.79, "along b": 2.8, "along c": 2.88}, "birefringence_at_long_wavelengths": 0.075, "birefringence_at_589_nm": 0.089, "abbe_number": 14, "onset_of_direct_absorption_at_1_per_μm_eV": 3.39, "onset_above_band_gap_eV": 0.31, "onset_of_direct_absorption_at_10_per_μm_eV": 3.58, "direct_absorption_at_589_nm_per_μm": 0, "efficiency_of_an_ideal_solar_cell_0.5_μm_thick_by_direct_absorption_percent": 1.7}, "ground_state": {"method": "r²SCAN", "program": "dft", "energy_above_hull_meV_per_atom": 0, "magnetic_order": "none"}, "notes_on_the_results": {"notes": ["Every transition is moved up by 0.69 eV, which makes the least direct gap 3.27 eV, as in HSE06. The band gap in HSE06 is 3.08 eV, and without phonons nothing is absorbed between the two.", "The transition across r²SCAN's least direct gap, at Γ, is weak: its Kane energy 2|p|²/m is 0.02 eV, as a mean over polarisations (0.00 along a, 0.00 along b and 0.06 along c). The first transition at that point whose mean Kane energy is 1 eV or more lies 0.93 eV higher.", "The polarisations' onsets lie close together: their spread, from where one reaches 1 per μm to where all do, is 0.07 eV.", "Up to 10 eV, the mean ε₂, smoothed by 0.1 eV, has a peak of 10 at 5.8 eV.", "Sunlight (AM1.5G) offers 1.4 mA/cm² above the band gap of 3.08 eV, of which a film 500 nm thick on a mirror, with no reflection at its front, absorbs 0.7 by direct transitions. With only the radiative loss of a perfect absorber with that gap, a film's efficiency would be 1.7%."]}, "run_times": {"this_property": ["HSE06 single point with band energies (20 atoms, 36 k-points, bands at 5 k-points): 53 s on 16 vCPUs (Intel Xeon).", "r²SCAN single point with independent-particle optics (20 atoms, 54 k-points, 228 bands, k·p interpolation between the k-points): 2.0 min on 4 vCPUs (Intel Xeon).", "r²SCAN single point with independent-particle optics (20 atoms, 54 k-points, 1 k-point for the optics, 116 empty bands): 34 s on 4 vCPUs (AMD EPYC).", "Together these used 25 vCPU-minutes."]}}